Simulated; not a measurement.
{"formula": "SrAg2ThBr8", "space_group": "P-1", "property": "electric field gradients and quadrupole couplings", "method": {"name": "r²SCAN+rVV10", "program": "dft", "known_error": "In our tests on 74 crystals, 83 quadrupole couplings of various elements lay typically 10% from the measured ones, and within 25% four times in five, though small ones can be far off."}, "notes": ["The gradients are for atoms at rest. Vzz is the tensor's principal value of largest size. A coupling is the size of eQVzz/h, for the isotope's tabulated quadrupole moment Q (Stone, IAEA, INDC(NDS)-0833, 2021). A site's number counts its element's sites in the structure's order.", "Spin–orbit coupling is left out, which can move the gradients at and beside Th. In our tests it moved some heavy elements' by next to nothing, and Bi's in Bi₂Se₃ by over half.", "We haven't compared a gradient at Th with measurement, so the known error doesn't cover it.", "The remaining notes are on the crystal's structure and ground state.", "r²SCAN+rVV10 puts Cu's and Ag's filled d levels too high, so such a compound's gap is typically 1 to 2 eV too narrow, and can close."], "caution": "Some of these results are doubtful; see the notes after them.", "values": {"sites": {"Ag": {"Vzz_1e21_V_per_m2": -9.9, "asymmetry": 0.49}, "Sr": {"Vzz_1e21_V_per_m2": 4.55, "asymmetry": 0.86, "isotope": "87Sr", "quadrupole_coupling_size_MHz": 33.5, "highest_NQR_line_MHz": 5.24}, "Th": {"Vzz_1e21_V_per_m2": 15.6, "asymmetry": 0.83, "isotope": "229Th", "quadrupole_coupling_size_MHz": 1176, "highest_NQR_line_MHz": 320}, "Br1": {"Vzz_1e21_V_per_m2": -6.62, "asymmetry": 0.8, "Vzz_axis": "at 77° to its shortest bond (to Th)", "isotope": "79Br", "quadrupole_coupling_size_MHz": 49.4, "highest_NQR_line_MHz": 27.2}, "Br2": {"Vzz_1e21_V_per_m2": -7.75, "asymmetry": 0.53, "Vzz_axis": "at 84° to its shortest bond (to Th)", "isotope": "79Br", "quadrupole_coupling_size_MHz": 57.9, "highest_NQR_line_MHz": 30.2}, "Br3": {"Vzz_1e21_V_per_m2": 13.7, "asymmetry": 0.83, "Vzz_axis": "towards a neighbouring Ag", "isotope": "79Br", "quadrupole_coupling_size_MHz": 103, "highest_NQR_line_MHz": 56.9}, "Br4": {"Vzz_1e21_V_per_m2": 12.7, "asymmetry": 0.95, "Vzz_axis": "towards a neighbouring Ag", "isotope": "79Br", "quadrupole_coupling_size_MHz": 94.8, "highest_NQR_line_MHz": 54.1}}}, "structure": {"cell": {"a": 6.795, "b": 6.917, "c": 8.989, "alpha": 71.12, "beta": 89.84, "gamma": 78.94}, "sites": [["Ag", "2i", 0.5185, 0.2977, 0.187], ["Sr", "1a", 0, 0, 0], ["Th", "1b", 0, 0, 0.5], ["Br", "2i", 0.0889, 0.2737, 0.199], ["Br", "2i", 0.1258, 0.2369, 0.6738], ["Br", "2i", 0.3888, 0.7558, 0.5205], ["Br", "2i", 0.4158, 0.7409, 0.0867]], "relaxed_in": "r²SCAN+rVV10", "starting_structure": "a calculated one from the Alexandria database"}, "ground_state": {"method": "r²SCAN+rVV10", "program": "dft", "energy_above_hull_meV_per_atom": 71, "magnetic_order": "none"}, "notes_on_the_results": {"notes": ["By Löwdin's projections, Br2's p orbital along the axis of Vzz holds 1.83 electrons, and the two across it 1.75 each on average; Br3's p orbital along the axis of Vzz holds 1.74 electrons, and the two across it 1.80 each on average; Br4's p orbital along the axis of Vzz holds 1.78 electrons, and the two across it 1.87 each on average. These counts move charge from anions to cations, so they compare only between sites with like neighbours, and to about 0.03 electron. In our tests an imbalance of under 0.2 electron followed the gradient poorly.", "Where the asymmetry is near 1, Vzz's sign and axis say little."]}, "run_times": {"this_property": ["r²SCAN+rVV10 single point with electric field gradients (12 atoms, 120 k-points): 22 s on 16 vCPUs (Intel Xeon).", "r²SCAN+rVV10 single point (12 atoms, 120 k-points): 29 s on 16 vCPUs (Intel Xeon).", "Together these used 14 vCPU-minutes."]}}